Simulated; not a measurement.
{"formula": "Gd2RuB6", "space_group": "Pbam", "property": "orbital make-up of the electronic states", "method": {"name": "r²SCAN, with Löwdin's projections of the states", "program": "our DFT code", "known_error": "In our tests on 61 crystals, our DFT code and VASP agreed within 0.05 eV on a centre and 1 point on a share nine times in ten, but another choice of orbitals often changes a share by 10 to 60% of itself, and typically moves a centre by 0.1 eV, or by 0.3 for an early metal's d and 0.7 for a metal's p."}, "notes": ["Our DFT code projects the states on free atoms' orbitals, made orthogonal by Löwdin's method, and our own script averages over energy, so counts and shares are approximate.", "A shell's centre is the mean energy of the middle 80% of its filled states, over all its element's atoms, and its marks are the means around their 10% and 90% points. Its count includes its share of the bonds, so a formally empty shell has one too.", "r²SCAN puts Gd's filled 4f states about 3 eV too high, and its empty ones too low.", "Energies are from the Fermi level, and states are counted down to −12 eV, or −17 for Gd 5d and B 2p. A shell may have gaps between its marks, so its centre is a mean and needn't be a level. Weight in a distant band can pull a mark far out, and the centre too.", "Densities of states are of both spins, and are converged to about 5%, except beside narrow peaks and in dips. Those at the Fermi level are averaged over about 0.1 eV, so beside a steep edge they take in its tail.", "The rest of the states lies in shells that aren't named, such as most elements' outer s, or in no orbital, as between the atoms. Most metals' empty p shells aren't projected on, so their neighbours' counts and shares take in part of that weight.", "The d shell of Gd is wide enough to take in part of the neighbours' states, so its weight in the filled states and at the Fermi level can be too high.", "These states are calculated without spin–orbit coupling, which would split Gd 4f.", "The remaining notes are on the crystal's structure and ground state.", "r²SCAN can choose the wrong magnetic order in a metal."], "caution": "The crystal's structure or ground state is in some doubt; see the notes after the results.", "values": {"filled_shells": {"Gd 5d": {"electrons_per_atom": 2.0, "centre_eV": -3.97, "lower_mark_eV": -9.4, "upper_mark_eV": -1.2}, "Gd 4f": {"electrons_per_atom": 7.1, "centre_eV": -4.43, "lower_mark_eV": -4.9, "upper_mark_eV": -3.9}, "Ru 4d": {"electrons_per_atom": 7.0, "centre_eV": -3.21, "lower_mark_eV": -6.4, "upper_mark_eV": -1.5}, "B 2p": {"electrons_per_atom": 2.4, "centre_eV": -4.16, "lower_mark_eV": -8.7, "upper_mark_eV": -1.5}}, "states_at_the_fermi_level_per_eV_per_atom": 0.065, "mean_states_per_eV_per_atom_in_ranges_from_the_fermi_level": {"−1.5 to 0 eV": 0.21, "−0.3 to 0 eV": 0.073, "0 to 0.3 eV": 0.1, "0 to 1.5 eV": 0.27}, "shares_at_the_fermi_level_percent": {"Gd 5d": 39, "B 2p": 33, "Ru 4d": 22, "Gd 4f": 3, "the rest": 4}, "states_at_the_fermi_level_per_eV_per_atom_of_its_element": {"Gd 5d": 0.11, "Gd 4f": 0.009, "Ru 4d": 0.13, "B 2p": 0.032}}, "structure": {"cell": {"a": 9.217, "b": 11.56, "c": 3.696}, "sites": [["Gd", "4g", 0.0556, 0.1265, 0], ["Gd", "4g", 0.1755, 0.4133, 0], ["Ru", "4g", 0.1383, 0.6786, 0], ["B", "4h", 0.014, 0.287, 0.5], ["B", "4h", 0.0543, 0.5681, 0.5], ["B", "4h", 0.1152, 0.9681, 0.5], ["B", "4h", 0.1334, 0.8135, 0.5], ["B", "4h", 0.21, 0.232, 0.5], ["B", "4h", 0.2464, 0.5801, 0.5]], "relaxed_in": "r²SCAN", "starting_structure": "a calculated one from the Open Quantum Materials Database"}, "ground_state": {"method": "r²SCAN", "program": "our DFT code", "energy_above_hull_meV_per_atom": 0, "magnetic_order": "ferromagnetic", "kind_of_order_is_decided_in_this_method": false}, "notes_on_the_results": {"notes": ["Within 1.5 eV of the Fermi level the density of states, per eV and atom and averaged over about 0.1 eV, is highest (0.45) at the lower end of that range. Within 1.5 eV of the Fermi level it is lowest (0.062) at −0.05 eV.", "The remaining notes are on the crystal's structure and ground state.", "The magnetic order is undecided, since the lowest states are too close to rank with confidence."]}, "run_times": {"this_property": ["Our DFT code, r²SCAN single point with density of states (36 atoms, 120 k-points, 756-point k-mesh for the density of states, spin-polarised): 4.5 min on 16 vCPUs (AMD EPYC)."]}}